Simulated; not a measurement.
{"formula": "NaUZrSe4", "space_group": "Imma", "property": "orbital make-up of the electronic states", "method": {"name": "r²SCAN+rVV10, with Löwdin's projections of the states", "program": "our DFT code", "known_error": "In our tests on 61 crystals, our DFT code and VASP agreed within 0.05 eV on a centre and 1 point on a share nine times in ten, but another choice of orbitals often changes a share by 10 to 60% of itself, and typically moves a centre by 0.1 eV, or by 0.3 for an early metal's d and 0.7 for a metal's p."}, "notes": ["Our DFT code projects the states on free atoms' orbitals, made orthogonal by Löwdin's method, and our own script averages over energy, so counts and shares are approximate.", "A shell's centre is the mean energy of the middle 80% of its filled states, over all its element's atoms, and its marks are the means around their 10% and 90% points. Its count includes its share of the bonds, so a formally empty shell has one too.", "Energies are from the Fermi level, and states are counted down to −12 eV, or −17 for U 6d, Zr 4d and Se 4p. A shell may have gaps between its marks, so its centre is a mean and needn't be a level. Weight in a distant band can pull a mark far out, and the centre too.", "In reality the 5f states of U are much changed by spin–orbit coupling and by correlation, which are left out, so their figures are only a rough guide.", "Densities of states are of both spins, and are converged to about 5%, except beside narrow peaks and in dips. Those at the Fermi level are averaged over about 0.1 eV, so beside a steep edge they take in its tail.", "The rest of the states lies in shells that aren't named, such as most elements' outer s, or in no orbital, as between the atoms. Most metals' empty p shells aren't projected on, so their neighbours' counts and shares take in part of that weight.", "The d shell of U is wide enough to take in part of the neighbours' states, so its weight in the filled states and at the Fermi level can be too high.", "These states are calculated without spin–orbit coupling, which would split Se 4p.", "The remaining notes are on the crystal's structure and ground state.", "A partly filled 5f shell has several states in r²SCAN, and a calculation can end in one that is up to 0.1 eV per atom above the lowest, with another gap and another ranking of the magnetic orders.", "The ground state's moments on uranium are the spins alone, without the orbital moments that spin–orbit coupling brings. The real moments on uranium, and their order, may be quite different, or they may vanish.", "r²SCAN puts the filled 5f levels of uranium too high and the empty ones too low, which can close a gap, and then makes its magnetic order unreliable.", "r²SCAN+rVV10 can give a metal moments that are too large, or that the real one lacks, and can choose the wrong order."], "caution": "The crystal's structure or ground state is in some doubt; see the notes after the results.", "values": {"filled_shells": {"U 6d": {"electrons_per_atom": 2.1, "centre_eV": null, "lower_mark_eV": null, "upper_mark_eV": -2.5}, "U 5f": {"electrons_per_atom": 3.1, "centre_eV": -0.73, "lower_mark_eV": -2.7, "upper_mark_eV": -0.2}, "Zr 4d": {"electrons_per_atom": 2.6, "centre_eV": null, "lower_mark_eV": null, "upper_mark_eV": -1.2}, "Se 4p": {"electrons_per_atom": 4.6, "centre_eV": -3.52, "lower_mark_eV": -4.8, "upper_mark_eV": -2.3}}, "states_at_the_fermi_level_per_eV_per_atom": 0.25, "mean_states_per_eV_per_atom_in_ranges_from_the_fermi_level": {"−1.5 to 0 eV": 0.29, "−0.3 to 0 eV": 0.32, "0 to 0.3 eV": 0.3, "0 to 1.5 eV": 0.82}, "shares_at_the_fermi_level_percent": {"U 5f": 51, "Zr 4d": 30, "Se 4p": 11, "U 6d": 5, "the rest": 4}, "states_at_the_fermi_level_per_eV_per_atom_of_its_element": {"U 6d": 0.085, "U 5f": 0.89, "Zr 4d": 0.52, "Se 4p": 0.049}}, "structure": {"cell": {"a": 7.943, "b": 8.685, "c": 11.562}, "sites": [["Na", "4e", 0, 0.25, 0.6428], ["U", "4a", 0, 0, 0], ["Zr", "4c", 0.25, 0.25, 0.25], ["Se", "8h", 0, 0.036, 0.2497], ["Se", "8i", 0.2399, 0.25, 0.0161]], "relaxed_in": "r²SCAN+rVV10", "starting_structure": "a calculated one from the Alexandria database"}, "ground_state": {"method": "r²SCAN+rVV10", "program": "our DFT code", "energy_above_hull_meV_per_atom": 66, "magnetic_order": "ferromagnetic", "kind_of_order_is_decided_in_this_method": false}, "notes_on_the_results": {"notes": ["Part of U 6d lies far down, among the s bands, which pull its lower mark down to −13.6 eV, and can pull its centre too, which comes out at −5.00 eV, so neither is given as a value.", "Part of Zr 4d lies far down, among the s bands, which pull its lower mark down to −9.2 eV, and can pull its centre too, which comes out at −3.90 eV, so neither is given as a value.", "Within 1.5 eV of the Fermi level the density of states, per eV and atom and averaged over about 0.1 eV, is highest (1.42) at +1.25 eV. Unaveraged, it is under 0.002, as in a gap or a very light band, from about −1.84 to −0.69 eV.", "The remaining notes are on the crystal's structure and ground state.", "The magnetic order is undecided, since an order that lay near or below parallel spins in rougher runs has no final run on this structure.", "Spin–orbit coupling takes the ground state's density of states at the Fermi level from 0.25 to 0.30 per eV per atom."]}, "run_times": {"this_property": ["Our DFT code, r²SCAN+rVV10 single point with density of states (28 atoms, 5×5×5 k-mesh, 10×10×10 k-mesh for the density of states, spin-polarised): 28 min on 32 vCPUs (Intel Xeon)."]}}